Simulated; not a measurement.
{"formula": "C15H13ClN2O2", "space_group": "P-1", "property": "relaxed structure and formation energy", "method": {"name": "r²SCAN+rVV10", "program": "dft", "known_error": "On molecular and organic crystals with hydrogen in our tests, none with a Hubbard U, it put 14 formation energies 0.1 eV per atom below their measured enthalpies, and made volumes 5% too small, on average. Its competing phases and elements may have used any of our builds. Put on one zero, their energies agreed within 0.13 meV per atom in nine of ten, but about one magnetic run in fifty ended in another state."}, "notes": ["The hull is built from a list of measured and predicted phases of these elements, in the same method. Most of those were relaxed by a learned potential and then loosely by DFT, which in a few left the potential's cell as it was.", "The formation energy leaves out zero-point energy, which matters with so much hydrogen, and in our tests those of compounds rich in N–H bonds lay 0.06 to 0.19 eV per atom below their measured enthalpies.", "The cohesive energy is relative to free atoms, and not to free molecules.", "An organic compound can lie far above the hull and still keep, since its bonds change only over high barriers.", "The groups are judged by their atoms' distances, and leave out bonds to metals.", "A label such as C1 counts that element's sites, in the structure's order.", "The formation energy is relative to graphite, H₂ molecules, O₂ molecules, N₂ molecules and Cl₂ molecules.", "Our list of phases has no other structure of this formula, so none was compared.", "In a crystal of molecules, the gap in r²SCAN+rVV10 was typically 35 to 45% narrower than by G₀W₀ in our tests."], "values": {"formation_energy_eV_per_atom": -0.104, "energy_above_hull_meV_per_atom": 284, "cohesive_energy_eV_per_atom": 5.03, "band_gap_eV": 2.68, "gap_is_direct": false, "least_direct_gap_eV": 2.73, "density_g_per_cm3": 1.5, "volume_Å3_per_atom": 9.7, "magnetic_order": "none", "covalent_groups_of_non_metals_per_formula_unit": {"C15H13ClN2O2": 1}, "dimensions_of_bonding": 0, "is_polar": false, "nearest_neighbours_Å": {"H–N": 1.03, "C–H": 1.08, "C–O": 1.23, "C–N": 1.29, "C–C": 1.39, "C–Cl": 1.74}, "neighbours": {"C1, C5, C6, C7, C8, C9, C11 and C12": "1 H at 1.08 Å and 2 C at 1.39 to 1.40 Å (C–C–C 119 to 121°)", "C2 and C15": "3 C at 1.40 to 1.49 Å", "C3": "1 H at 1.09 Å, 1 N at 1.29 Å and 1 C at 1.45 Å (N–C–C 120°)", "C4": "1 O at 1.35 Å and 2 C at 1.40 and 1.41 Å", "C10": "2 C at 1.39 and 1.40 Å (121° apart) and 1 Cl at 1.74 Å", "C13": "1 O at 1.23 Å, 1 N at 1.35 Å and 1 C at 1.49 Å", "C14": "3 H at 1.09 Å and 1 O at 1.43 Å", "H1, H2, H4, H5, H6, H7, H8, H9, H10, H11, H12 and H13": "1 C at 1.08 to 1.09 Å", "H3": "1 N at 1.03 Å, facing 1 O at 1.83 Å (N–H···O 154°)", "O1": "1 C at 1.23 Å", "O2": "2 C at 1.35 and 1.43 Å (117° apart)", "N1": "1 H at 1.03 Å, 1 C at 1.35 Å and 1 N at 1.36 Å (C–N–N 120°)", "N2": "1 C at 1.29 Å and 1 N at 1.36 Å (C–N–N 115°)", "Cl": "1 C at 1.74 Å"}, "lowest_mixture_of_other_formulas": [{"formula": "C", "share_of_atoms": 0.439}, {"formula": "NH3·H2O", "space_group": "Pbca", "share_of_atoms": 0.212, "formation_energy_eV_per_atom": -0.675}, {"formula": "NH4Cl", "space_group": "P-43m", "share_of_atoms": 0.182, "formation_energy_eV_per_atom": -0.706, "structure_is_from": "the Materials Project"}, {"formula": "H2O", "space_group": "R-3", "share_of_atoms": 0.091, "formation_energy_eV_per_atom": -1.067, "structure_is_from": "the Materials Project"}, {"formula": "CH4", "space_group": "I-43m", "share_of_atoms": 0.076, "formation_energy_eV_per_atom": -0.258, "structure_is_from": "the Materials Project"}], "energy_above_that_mixture_meV_per_atom": 284}, "structure": {"cell": {"a": 4.967, "b": 10.791, "c": 12.515, "alpha": 106.13, "beta": 94.62, "gamma": 93.42}, "sites": [["C", "2i", 0.0063, 0.0921, 0.3886], ["C", "2i", 0.052, 0.0995, 0.8166], ["C", "2i", 0.0767, 0.1997, 0.9226], ["C", "2i", 0.1509, 0.0042, 0.2052], ["C", "2i", 0.1785, 0.0996, 0.3081], ["C", "2i", 0.1978, 0.0084, 0.6327], ["C", "2i", 0.2255, 0.1027, 0.7347], ["C", "2i", 0.2687, 0.6971, 0.3355], ["C", "2i", 0.3021, 0.6121, 0.2325], ["C", "2i", 0.3558, 0.4854, 0.6796], ["C", "2i", 0.387, 0.4006, 0.5762], ["C", "2i", 0.4249, 0.6909, 0.4308], ["C", "2i", 0.4728, 0.5697, 0.8884], ["C", "2i", 0.5017, 0.1143, 0.1408], ["C", "2i", 0.4917, 0.5201, 0.2231], ["H", "2i", 0.0341, 0.1656, 0.4687], ["H", "2i", 0.0954, 0.7912, 0.0276], ["H", "2i", 0.1099, 0.3871, 0.0869], ["H", "2i", 0.1224, 0.7686, 0.3409], ["H", "2i", 0.184, 0.6171, 0.1572], ["H", "2i", 0.3342, 0.1789, 0.3252], ["H", "2i", 0.2672, 0.4084, 0.5025], ["H", "2i", 0.3323, 0.0139, 0.5698], ["H", "2i", 0.3811, 0.1824, 0.753], ["H", "2i", 0.3471, 0.8825, 0.7901], ["H", "2i", 0.4017, 0.2042, 0.1589], ["H", "2i", 0.3994, 0.7568, 0.5116], ["H", "2i", 0.4035, 0.8989, 0.9364], ["O", "2i", 0.2503, 0.587, 0.9238], ["O", "2i", 0.3059, 0.0061, 0.122], ["N", "2i", 0.2918, 0.3672, 0.0553], ["N", "2i", 0.2955, 0.276, 0.9554], ["Cl", "2i", 0.1347, 0.6054, 0.6828]], "relaxed_in": "r²SCAN+rVV10", "before_relaxation": {"source": "a measured one from the Crystallography Open Database", "space_group": "P-1", "cell": {"a": 4.956, "b": 11.54, "c": 12.782, "alpha": 107.59, "beta": 95.72, "gamma": 93.65}, "sites": [["C", "2i", 0.003, 0.0914, 0.3861], ["C", "2i", 0.0475, 0.0956, 0.8135], ["C", "2i", 0.0716, 0.1944, 0.9184], ["C", "2i", 0.1427, 0.006, 0.2073], ["C", "2i", 0.167, 0.0991, 0.3074], ["C", "2i", 0.189, 0.0067, 0.6336], ["C", "2i", 0.2131, 0.0995, 0.7327], ["C", "2i", 0.2816, 0.6847, 0.3215], ["C", "2i", 0.3117, 0.6006, 0.2215], ["C", "2i", 0.3678, 0.4912, 0.6854], ["C", "2i", 0.3972, 0.4071, 0.5855], ["C", "2i", 0.4267, 0.6809, 0.4174], ["C", "2i", 0.4791, 0.5794, 0.8925], ["C", "2i", 0.4823, 0.1103, 0.1398], ["C", "2i", 0.4885, 0.5109, 0.2161], ["H", "2i", 0.022, 0.1532, 0.4536], ["H", "2i", 0.0718, 0.796, 0.039], ["H", "2i", 0.125, 0.37, 0.077], ["H", "2i", 0.1623, 0.7442, 0.3239], ["H", "2i", 0.2123, 0.604, 0.157], ["H", "2i", 0.2938, 0.1666, 0.3212], ["H", "2i", 0.2988, 0.4099, 0.5206], ["H", "2i", 0.3016, 0.0103, 0.5804], ["H", "2i", 0.3425, 0.166, 0.7458], ["H", "2i", 0.3828, 0.883, 0.7988], ["H", "2i", 0.3886, 0.1827, 0.1547], ["H", "2i", 0.406, 0.738, 0.4845], ["H", "2i", 0.4304, 0.8991, 0.9257], ["O", "2i", 0.2582, 0.5956, 0.9266], ["O", "2i", 0.2923, 0.0069, 0.1234], ["N", "2i", 0.2862, 0.3576, 0.0518], ["N", "2i", 0.2886, 0.2673, 0.9516], ["Cl", "2i", 0.1528, 0.605, 0.6846]]}}, "measured": ["Measured at 298 K: a = 4.956 Å, b = 11.540 Å, c = 12.782 Å, α = 107.59°, β = 95.72° and γ = 93.65° (Zeitschrift für Kristallographie - New Crystal Structures 226, 11, 2011; COD 8103089). The relaxed volume is 7.2% smaller. In the measured cell, the relaxed fractional coordinates put every atom but H within 0.22 Å of its measured place, and every H within 0.38 Å. A measured place of H is often rough, above all where it was found with X-rays, which hardly see H and put it too near the atom that it is bonded to."], "notes_on_the_results": {"notes": ["DFT reaches this structure both by itself and after a learned potential has taken the relaxation's first steps. No distortion of lower symmetry was looked for, except any that an order of spins or orbitals brings, so the crystal may be unstable against one.", "Its volume ends 7% smaller and its cell's b ends 6% shorter than in the measured structure from which it began. The calculation leaves out thermal and zero-point expansion.", "The strongest bonds, judged by their lengths, form separate C₁₅H₁₃O₂N₂Cl groups, and the shortest contact between those is H–O at 1.83 Å. Between atoms other than H it is O–N at 2.79 Å.", "No moments survive from a start with parallel spins.", "The band gap is indirect, from the zone-boundary point k = (0, 0.5, 0) to the zone-boundary point k = (0, 0.5, −0.5). At their nearest, the two edges' k-points lie 0.26 Å⁻¹ apart. The least direct gap lies at a point near k = (0.11, −0.37, 0.15). Here k is in the reciprocal axes of the conventional cell."]}, "run_times": {"relaxation_and_ground_state": ["The learned potential PET-MAD, first guess at the structure, which DFT may not use (66 atoms): 40 s on 4 vCPUs (Intel Xeon).", "r²SCAN+rVV10 single point, 2 runs (66 atoms, 16 k-points, spin-polarised): 17 to 21 s each on 16 vCPUs (AMD EPYC).", "r²SCAN+rVV10 relaxation, 5 runs (66 atoms): from 10 s (12 k-points, 2 steps) to 28 s (72 k-points, 2 steps) on 16 vCPUs (AMD EPYC), summing to 1.7 min.", "r²SCAN+rVV10 single point with band energies, 3 runs (66 atoms, 16 k-points): from 11 s (bands at 15 k-points) to 26 s (bands at 102 k-points) on 16 vCPUs (AMD EPYC), summing to 55 s.", "Together these used 54 vCPU-minutes."]}}